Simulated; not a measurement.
{"formula": "Ga4GeSb2Se", "space_group": "I-42m", "property": "phonon spectrum", "method": {"name": "harmonic phonons by finite displacements in r²SCAN+rVV10", "program": "The DFT code for the forces and phonopy 4.13 for the interpolation, with our own scripts for the force constants and sums", "known_error": "In our tests of r²SCAN on insulators without moments, the highest optical frequency at Γ, without any longitudinal shift, was typically 1.3% from the measured one (91 crystals) and the entropy at 298 K 1.2% (62), with nine in ten within about 6 and 4%, but one soft polar mode was 30% too low."}, "notes": ["The force constants are from frozen waves at 4 distinct wavevectors, on a superlattice that is at least 11 Å across.", "The LO–TO splitting is from Born charges and ε∞ found by perturbation theory with r²SCAN.", "The optical frequencies at Γ are without the shift of the longitudinal modes.", "The sums over the modes are given whether or not the crystal survives to each temperature, and leave out anharmonicity and thermal expansion.", "An instability between the calculated wavevectors could be missed, as could a weak one to a uniform strain.", "The Debye temperature is that of a Debye spectrum with the same mean frequency, and can lie far from the usual one, which rests on the sound waves.", "The dispersion's lines are in the reciprocal axes of the conventional cell, and run from Γ up to the wave that doubles the primitive cell. A point with * is interpolated, which is least sure for the lowest branches, and can make a real mode imaginary. At ζ = 0 the longitudinal modes have their shift for that direction.", "Wavevectors q are in the reciprocal axes of the conventional cell.", "The values leave out spin–orbit coupling.", "The remaining notes are on the crystal's structure and ground state.", "The ground state's two gaps alone don't show whether spin–orbit coupling has inverted the bands.", "With spin–orbit coupling a gap in r²SCAN+rVV10 is usually too narrow, unless the bands are inverted, so it needn't be nearer the real one than the gap without."], "caution": "The crystal's structure or ground state is in some doubt; see the notes after the results.", "structure": {"cell": {"a": 5.921, "c": 11.854}, "sites": [["Ga", "8i", 0.2395, 0.2395, 0.1182], ["Ge", "2a", 0, 0, 0], ["Sb", "4d", 0, 0.5, 0.25], ["Se", "2b", 0, 0, 0.5]], "relaxed_in": "r²SCAN+rVV10", "starting_structure": "a calculated one from the Alexandria database"}, "values": {"has_imaginary_modes": false, "highest_frequency_cm-1": 271, "optical_frequencies_at_gamma_cm-1": [60, 60, 81, 81, 85, 97, 152, 152, 162, 167, 188, 188, 192, 195, 220, 222, 227, 227, 261, 261, 268], "highest_longitudinal_frequency_at_gamma_cm-1": 271, "frequencies_at_zone_boundary_cm-1": {"q = (1/2, 1/2, 0)": [43, 48, 51, 51, 54, 64, 83, 86, 129, 138, 159, 163, 177, 186, 187, 194, 211, 220, 223, 228, 228, 254, 262, 268], "q = (0, 0, 1)": [51, 51, 58, 58, 60, 65, 65, 65, 102, 118, 162, 162, 187, 190, 190, 199, 219, 222, 223, 223, 241, 254, 254, 271], "q = (1/2, 0, 1/2)": [55, 62, 66, 67, 74, 75, 88, 91, 112, 116, 145, 146, 169, 179, 187, 190, 206, 224, 225, 227, 232, 257, 259, 264]}, "dispersion_cm-1": {"(ζ, 0, 0)": {"ζ = 0": [0, 0, 0, 60, 60, 81, 81, 85, 97, 152, 156, 162, 167, 188, 192, 192, 195, 220, 222, 227, 233, 261, 264, 268], "ζ = 1/4*": [32, 40, 53, 65, 70, 73, 76, 87, 97, 143, 149, 156, 177, 180, 187, 189, 209, 211, 222, 227, 234, 259, 263, 266], "ζ = 1/2*": [56, 62, 63, 63, 72, 82, 88, 89, 109, 123, 137, 148, 176, 180, 182, 188, 210, 222, 225, 226, 232, 256, 259, 263], "ζ = 3/4*": [58, 60, 63, 64, 66, 69, 74, 75, 105, 122, 151, 156, 180, 180, 191, 195, 219, 221, 225, 228, 234, 254, 255, 267], "ζ = 1": [51, 51, 58, 58, 60, 65, 65, 65, 102, 118, 162, 162, 187, 190, 190, 199, 219, 222, 223, 223, 241, 254, 254, 271]}, "(ζ, ζ, 0)": {"ζ = 0": [0, 0, 0, 60, 60, 81, 81, 85, 97, 152, 156, 162, 167, 188, 192, 192, 195, 220, 222, 227, 233, 261, 264, 268], "ζ = 1/8*": [20, 25, 42, 60, 69, 75, 77, 85, 97, 148, 153, 159, 173, 181, 188, 195, 203, 216, 221, 227, 234, 260, 264, 267], "ζ = 1/4*": [37, 51, 61, 65, 66, 77, 78, 86, 88, 145, 153, 158, 176, 178, 185, 195, 209, 211, 224, 227, 233, 257, 263, 266], "ζ = 3/8*": [48, 52, 55, 58, 64, 65, 74, 88, 111, 146, 155, 162, 178, 182, 184, 194, 210, 217, 224, 227, 230, 255, 262, 267], "ζ = 1/2": [43, 48, 51, 51, 54, 64, 83, 86, 129, 138, 159, 163, 177, 186, 187, 194, 211, 220, 223, 228, 228, 254, 262, 268]}, "(0, 0, ζ)": {"ζ = 0": [0, 0, 0, 60, 60, 81, 81, 85, 97, 152, 152, 165, 167, 188, 188, 195, 202, 220, 222, 227, 227, 261, 261, 271], "ζ = 1/4*": [16, 16, 29, 61, 61, 78, 78, 81, 92, 153, 153, 161, 172, 188, 188, 199, 199, 220, 226, 226, 226, 260, 260, 271], "ζ = 1/2*": [31, 31, 57, 62, 62, 72, 73, 73, 81, 150, 157, 157, 181, 189, 189, 195, 207, 222, 225, 225, 233, 258, 258, 271], "ζ = 3/4*": [44, 44, 61, 61, 63, 68, 68, 70, 84, 134, 161, 161, 186, 189, 189, 197, 215, 222, 224, 224, 239, 255, 255, 271], "ζ = 1": [51, 51, 58, 58, 60, 65, 65, 65, 102, 118, 162, 162, 187, 190, 190, 199, 219, 222, 223, 223, 241, 254, 254, 271]}}, "density_of_states": {"bin_width_cm-1": 20, "percent_of_modes": [0, 1, 9, 18, 7, 2, 3, 10, 6, 11, 6, 15, 7, 6]}, "mean_frequency_cm-1": 154, "mean_frequency_by_element_cm-1": {"Ga": 161, "Ge": 179, "Sb": 134, "Se": 141}, "debye_temperature_of_the_mean_frequency_K": 296, "widest_gap_cm-1": 13, "branch_groups": [{"branches": 21, "range_cm-1": [0, 241], "kinetic_energy_percent": {"Ga": 50, "Sb": 28, "Se": 14}}, {"branches": 3, "range_cm-1": [254, 271], "kinetic_energy_percent": {"Ga": 49, "Ge": 47}}], "zero_point_energy_meV_per_atom": 28.7, "vibrational_free_energy_meV_per_atom": {"50 K": 28, "100 K": 23, "200 K": 1, "298 K": -32, "600 K": -176, "1000 K": -427}, "vibrational_entropy_J_per_K_mol_atoms": {"50 K": 5.2, "100 K": 13.8, "200 K": 27.5, "298 K": 36.7, "600 K": 53.6, "1000 K": 66.2}, "isochoric_heat_capacity_J_per_K_mol_atoms": {"50 K": 8.6, "100 K": 16.6, "200 K": 22.1, "298 K": 23.6, "600 K": 24.6, "1000 K": 24.8}, "isochoric_specific_heat_at_298_K_J_per_g_K": 0.28, "mean_on_site_force_constant_N_per_m": {"Ga": 129, "Ge": 169, "Sb": 166, "Se": 101}, "rms_displacement_along_one_axis_at_298_K_Å": {"Ga": 0.108, "Ge": 0.101, "Sb": 0.098, "Se": 0.095}, "rms_displacement_along_one_axis_at_0_K_Å": {"Ga": 0.046, "Ge": 0.043, "Sb": 0.038, "Se": 0.042}, "rms_displacement_by_axis_at_298_K_Å": {"Ga": {"c": 0.107, "perpendicular to c": 0.108}, "Ge": {"c": 0.101, "perpendicular to c": 0.101}, "Sb": {"c": 0.096, "perpendicular to c": 0.099}, "Se": {"c": 0.094, "perpendicular to c": 0.095}}}, "ground_state": {"method": "r²SCAN+rVV10", "program": "dft", "energy_above_hull_meV_per_atom": 27, "magnetic_order": "none"}, "notes_on_the_results": {"notes": ["The zone's boundary is listed only where a wave doubles the cell. The softest mode there has 63% of its kinetic energy on Sb and 37% on Ga, and moves the atoms mostly perpendicular to c.", "The remaining notes are on the crystal's structure and ground state.", "In r²SCAN+rVV10, a gap as narrow as this crystal's is often half the real one, or less."]}, "run_times": {"this_property": ["r²SCAN+rVV10 single point (8 atoms, 256 k-points): 25 s on 4 vCPUs (AMD EPYC).", "r²SCAN+rVV10 single point, 34 runs: from 13 s (8 atoms, 256 k-points) to 55 s (16 atoms, 128 k-points) on 16 vCPUs (AMD EPYC), summing to 16 min.", "r²SCAN DFPT permittivity and Born charges with their ground state (8 atoms, 200 k-points, further k-points of its own for the field's response): 3.4 min on 4 vCPUs (Intel Xeon 6975P-C).", "phonopy, phonon spectrum and thermal properties from given force constants (8 atoms): 2 s on 4 vCPUs (Intel Xeon).", "phonopy, phonon density of states from given force constants (8 atoms): 1 s on 4 vCPUs (Intel Xeon).", "phonopy, phonon dispersion from given force constants (8 atoms): 1 s on 4 vCPUs (Intel Xeon).", "Together these used 4.6 vCPU-hours."]}}